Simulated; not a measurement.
{"formula": "BaNp6F25", "space_group": "R-3m", "property": "orbital make-up of the electronic states", "method": {"name": "r²SCAN+U (U = 1 eV on Np), with Löwdin's projections of the states", "program": "dft", "known_error": "We haven't tested it with a U on an f shell, and without a U another choice of orbitals often changes a share by 10 to 60% of itself, and typically moves a centre by 0.1 eV, or by 0.3 for an early metal's d and 0.7 for a metal's p."}, "notes": ["The DFT code projects the states on free atoms' orbitals, made orthogonal by Löwdin's method, and our own script averages over energy, so counts and shares are approximate.", "A shell's centre is the mean energy of the middle 80% of its filled states, over all its element's atoms, and its marks are the means around their 10% and 90% points. Its count includes its share of the bonds, so a formally empty shell has one too.", "What a shell has below the lowest energy that is counted, as in the 2s bands of N, O and F, is left out, so its count can be short.", "Energies are from the Fermi level, and states are counted down to −12 eV, or −17 for Ba 5p. A shell may have gaps between its marks, so its centre is a mean and needn't be a level. Weight in a distant band can pull a mark far out, and the centre too.", "The U lowers the filled states of the shell that it acts on and raises the empty ones, so these figures depend on its size.", "In reality the 5f states of Np are much changed by spin–orbit coupling and by correlation, which are left out, so their figures are only a rough guide.", "Densities of states are of both spins, and are converged to about 5%, except beside narrow peaks and in dips. Those at the Fermi level are averaged over about 0.1 eV, so beside a steep edge they take in its tail.", "The rest of the states lies in shells that aren't named, such as most elements' outer s, or in no orbital, as between the atoms. Most metals' empty p shells aren't projected on, so their neighbours' counts and shares take in part of that weight.", "The empty d shell of Ba is projected on for the shares, and not for the counts.", "The d shells of Ba and Np are wide enough to take in part of the neighbours' states, so their weight in the filled states and at the Fermi level can be too high.", "These states are calculated without spin–orbit coupling, which would split Ba 5p.", "The remaining notes are on the crystal's structure and ground state.", "The ground state's moments on neptunium are the spins alone, without the orbital moments that spin–orbit coupling brings. The real moments on neptunium, and their order, may be quite different, or they may vanish.", "r²SCAN+U can choose the wrong magnetic order, or give one to a crystal that really has none."], "caution": "The crystal's structure or ground state is in some doubt; see the notes after the results.", "structure": {"cell": {"a": 8.101, "c": 24.63}, "sites": [["Ba", "3a", 0, 0, 0], ["Np", "18h", 0.166, 0.834, 0.2417], ["F", "6c", 0, 0, 0.2109], ["F", "6c", 0, 0, 0.449], ["F", "9e", 0.5, 0, 0], ["F", "18g", 0.324, 0, 0.5], ["F", "18h", 0.1481, 0.8519, 0.73], ["F", "18h", 0.1513, 0.8487, 0.6031]], "relaxed_in": "r²SCAN+U (U = 1 eV on Np)", "starting_structure": "a guess, made by putting other elements into another crystal's structure, and relaxing or resizing it with learned potentials"}, "values": {"filled_shells": {"Ba 5p": {"electrons_per_atom": 6.0, "centre_eV": -13.02, "lower_mark_eV": -13.1, "upper_mark_eV": -13.0}, "Np 6d": {"electrons_per_atom": 1.1, "centre_eV": -6.55, "lower_mark_eV": -7.3, "upper_mark_eV": -5.1}, "Np 5f": {"electrons_per_atom": 3.6, "centre_eV": -2.38, "lower_mark_eV": -5.6, "upper_mark_eV": -1.6}, "F 2p": {"electrons_per_atom": 5.5, "centre_eV": -5.43, "lower_mark_eV": -6.9, "upper_mark_eV": -4.4}}, "states_at_the_fermi_level_per_eV_per_atom": 0.34, "mean_states_per_eV_per_atom_in_ranges_from_the_fermi_level": {"−1.5 to 0 eV": 0.021, "−0.3 to 0 eV": 0.1, "0 to 0.3 eV": 0.4, "0 to 1.5 eV": 0.38}, "shares_at_the_fermi_level_percent": {"Np 5f": 94, "F 2p": 4, "Np 6d": 1, "the rest": 1}, "states_at_the_fermi_level_per_eV_per_atom_of_its_element": {"Ba 5d": 0.001, "Np 6d": 0.016, "Np 5f": 1.7, "F 2p": 0.017}}, "ground_state": {"method": "r²SCAN+U", "program": "dft", "energy_above_hull_meV_per_atom": 0, "magnetic_order": "ferromagnetic", "kind_of_order_is_decided_in_this_method": false}, "notes_on_the_results": {"notes": ["Within 1.5 eV of the Fermi level the density of states, per eV and atom and averaged over about 0.1 eV, is highest (0.78) at the upper end of that range. Unaveraged, it is under 0.002, as in a gap or a very light band, from about −1.69 to −0.19 eV.", "The remaining notes are on the crystal's structure and ground state.", "The magnetic order is undecided, since the lowest states are too close to rank with confidence.", "The electrons with a U may settle in several states, and this is the lowest that a search found in this cell.", "The ground state's Fermi level lies about 0.1 eV above a gap of about 1.6 eV, with 1 electron between them for every 32 atoms. A functional without exact exchange, or a high symmetry, can spread out a carrier that the real crystal traps.", "The crystal comes out as a metal with its U, which suits insulators: a U favours moments, and an order of charges or orbitals that would open a gap can be missed."]}, "run_times": {"this_property": ["r²SCAN+U single point with density of states, 2 runs (32 atoms, 6×6×6 k-mesh, 10×10×10 k-mesh for the density of states, spin-polarised): 6.7 to 7.7 min each on 16 vCPUs (Intel Xeon).", "Of these, the runs added for the analysis of the shells (methods run: r²SCAN+U) used 1.8 vCPU-hours.", "Of these, the runs added for the analysis of the Fermi level (methods run: r²SCAN+U) used 2.0 vCPU-hours.", "A calculation may also rest on runs that weren't added for it."]}}